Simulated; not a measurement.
{"material": "an amorphous solid of 64.5% SiO₂, 35.5% Na₂O by moles", "nominal_atomic_percent": {"Na": 23.67, "O": 54.83, "Si": 21.5}, "how_its_cells_were_made": "The learned potential PET-MAD-S 1.6 cooled 6 melts of about 102 atoms (starting temperature 3400 to 4300 K) at 75 to 96 K/ps, with its pressure corrected to DFT's, to 45% of their starting temperature, and then to 300 K in a few ps. VASP, in r²SCAN+rVV10 without spin, then relaxed each glass's atoms and volume at 0 K. Springs kept the hot anions from pairing. So fast a quench leaves more disorder than a real glass has, and the composition may really crystallise or unmix.", "cell": "Number 5 of 6. One cell's values scatter about the glass's.", "atoms_in_the_cell": {"Na": 24, "O": 56, "Si": 22}, "structure": {"method": "A learned potential's quench, last relaxed in r²SCAN+rVV10 by our DFT code.", "cubic_cell_side_angstrom": 11.279, "positions_angstrom": {"Na": [[8.8, 10.41, 3.28], [10.82, 7.34, 8.26], [3.5, 3.19, 9.05], [1.2, 8.78, 6.05], [7.42, 3.77, 5.39], [9.52, 2.36, 10.81], [2.62, 10.44, 8.88], [0.52, 4.95, 2.62], [5.46, 5.92, 8.05], [10.55, 1.75, 2.62], [1.16, 1.35, 0.13], [11.25, 4.45, 5.43], [1.04, 8.12, 10.66], [0.91, 4.81, 8.39], [3.76, 10.67, 0.66], [8.7, 5.97, 6.84], [5.46, 0.94, 2.94], [8.55, 5.14, 2.56], [7.62, 8.36, 9.04], [5.17, 8.94, 2.91], [1.55, 4.79, 11.28], [3.76, 0.04, 5.4], [2.88, 3.52, 5.73], [0.7, 1.09, 5.36]], "O": [[10.06, 8.98, 0.06], [3.34, 7.3, 2.85], [3.31, 5.06, 7.66], [7.72, 6.1, 8.84], [8.97, 8.21, 7.36], [9.44, 3.93, 6.54], [9.79, 10.64, 9.32], [5.1, 2.79, 1.67], [0.93, 7.5, 3.76], [4.12, 10.25, 7.28], [1.6, 0.74, 2.54], [10.97, 5.79, 10.0], [8.36, 10.29, 5.71], [1.78, 10.44, 4.67], [0.82, 0.55, 8.87], [10.27, 2.39, 8.6], [5.98, 5.21, 1.24], [3.41, 2.0, 4.14], [3.32, 7.71, 7.16], [1.78, 9.36, 2.12], [3.15, 8.95, 10.49], [10.28, 8.5, 5.12], [7.78, 8.25, 1.14], [7.87, 10.36, 10.92], [5.56, 9.13, 0.14], [4.67, 6.69, 10.74], [7.82, 3.34, 8.54], [10.1, 5.96, 3.99], [6.03, 4.49, 9.97], [8.64, 4.45, 10.72], [9.54, 6.41, 0.86], [6.94, 3.77, 3.29], [10.11, 0.4, 0.52], [9.76, 0.86, 4.52], [10.72, 4.05, 0.85], [1.31, 6.81, 1.22], [2.46, 3.02, 1.71], [6.57, 5.73, 6.09], [3.2, 5.96, 5.19], [7.8, 7.86, 4.94], [5.46, 7.08, 4.11], [10.58, 11.13, 6.85], [3.6, 1.51, 11.09], [5.24, 8.36, 8.88], [0.63, 9.29, 8.35], [3.83, 4.24, 11.2], [1.09, 6.32, 6.77], [6.76, 10.49, 2.12], [3.85, 10.66, 2.97], [5.76, 8.3, 6.4], [8.48, 1.46, 6.83], [0.94, 3.02, 3.84], [1.31, 2.98, 9.73], [9.94, 8.32, 2.62], [4.4, 4.81, 3.24], [1.23, 2.58, 7.08]], "Si": [[4.07, 6.27, 3.87], [6.97, 9.64, 0.81], [0.66, 2.17, 8.52], [6.41, 7.15, 5.44], [2.69, 6.24, 6.76], [9.38, 7.96, 1.15], [8.84, 8.73, 5.89], [11.08, 10.63, 8.33], [9.06, 2.81, 7.58], [4.57, 8.76, 7.4], [4.57, 8.29, 10.39], [2.26, 10.59, 3.17], [5.67, 4.13, 2.46], [3.75, 2.77, 0.74], [10.58, 7.46, 3.89], [2.17, 2.22, 3.16], [9.29, 0.35, 5.94], [7.62, 4.68, 9.48], [5.16, 5.21, 11.13], [9.52, 10.51, 10.91], [1.81, 7.74, 2.39], [10.08, 5.17, 11.17]]}}, "density": {"method": "The volume that VASP's r²SCAN+rVV10 gave after the learned potential's quench.", "known_error": "It was 4% from the measured density (root mean square) in 45 oxide glasses and dense films.", "g_per_cm3": 2.39}, "thermal_conductivity": {"method": "Calculated by the harmonic theory of Allen and Feldman, in r²SCAN+rVV10 without spin, by our plane-wave PAW DFT code. That relaxed the cell's atoms again at its volume, to 0.003 eV/Å, and found its force constants by perturbation theory, at 500 eV and Γ. They were interpolated to 4×4×4 wavevectors, with the long-ranged forces of the Born charges. A mode's diffusivity sums its couplings to the others by the heat flux, and we gave that sum's delta function a Gaussian's standard deviation of 1.1 meV, which is four spacings of the lower half of the modes. The modes have Bose–Einstein statistics, and the structure is frozen at every temperature. Anharmonicity, the long free paths of sound waves, any electrons' heat and a film's interfaces are left out.", "known_error": "It usually reads low, and it failed its check on films. For about 55 bulk oxide glasses at room temperature, it gave a median 0.8 of the measured value, and 0.65 to 1.1 for eight in ten. About a quarter of those were measured as diffusivities, which we multiplied by our own heat capacities. For 19 oxide and nitride films the median was 0.8 too, but that range was 0.5 to 1.6, and it predicted the changes between one laboratory's films no better than assuming none. In–Zn and In–Ga–Zn oxides read 0.45 to 0.75, and no oxide of Hf or Zr could be checked. Other temperatures are nearly unchecked, and the cold values can be much lower still, as Si₃N₄'s was at 100 K.", "cautions": ["Some of these results are doubtful; see the notes after them."], "at_300_k_w_per_m_k": 0.742, "along_x_y_and_z_at_300_k_w_per_m_k": [0.703, 0.784, 0.741], "by_temperature_w_per_m_k": {"100 K": 0.433, "150 K": 0.564, "200 K": 0.645, "250 K": 0.701, "300 K": 0.742, "400 K": 0.799, "500 K": 0.834, "600 K": 0.858}, "notes_on_the_results": {"cautions": ["In this cell, some interpolated modes away from Γ are imaginary, and are left out."]}}, "dielectric_response": {"method": "Perturbation theory in r²SCAN+rVV10 by our DFT code, on a shifted 2×2×2 mesh, with the ions' part from the harmonic modes at Γ. One soft mode can dominate that part in a cell.", "known_error": "These weren't themselves checked against measurements. In 356 oxide cells both constants were a median 2% above those of a method in VASP, whose static constant erred by about 25% against measured oxides. That one was 1.6 to 1.8 times too high for five of nine films with much La or Zr, and only 0.4 to 0.6 of the four highest measured constants, those of Nb₂O₅, SrTa₂O₆, LaLuO₃ and a bismuth borate.", "electronic_dielectric_constant": 2.22, "static_dielectric_constant": 9.97, "mean_born_charges_e": {"Na": 1.04, "O": -1.59, "Si": 2.92}}, "run_times": ["r²SCAN+rVV10 relaxation, perturbation theory with a field and Allen–Feldman sums in our DFT code (102 atoms): 512 s on 16 vCPUs (AMD EPYC)."]}